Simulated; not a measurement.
{"step": "MoF5* → MoF4* + F*", "face": "β-Mo₂N(001)", "about": "Part of a network of reactions for the thermal atomic layer deposition of Mo2N on itself. The slab was cut from the crystal at rev-vdW-DF2's lattice (a = 4.244, c = 7.987 Å), and is 10.3 Å thick, with its lowest 67% of atoms held and Mo and N outermost. In rev-vdW-DF2 it had the lowest surface energy of 12 endings with the film's own formula, of 8 low-index faces that aren't polar, each in its smallest cell. In rev-vdW-DF2's tests of this slab with Cl, CO and an adatom, a finer k-mesh than the energies' moved an energy of adsorption by up to 0.03 eV (1.3%), a wider cell (where the site was the same) by 0.01 eV (0.4%), and more held layers by 0.01 eV (0.6%), where the percentages are of those energies' mean size. In rev-vdW-DF2 3.5% of the bulk crystal's phonon modes are imaginary, down to 125i cm⁻¹, so it may distort, though this slab didn't. By that functional's static energies this ending would take up more N wherever the film is stable, so a lone fragment here binds to a face that would probably be partly covered. Vibrations are taken on a rigid slab, so by the reduced mass the stretch of a bond to one of its N, other than H's, can be a quarter or more too low. The film is taken to be this form of the crystal, though it may grow in another, or be amorphous.", "method": "Plane-wave PAW DFT in our DFT code. rev-vdW-DF2 made the structures and vibrations, from starts that learned potentials proposed, and r²SCAN+rVV10, optB88-vdW and RPBE are single points on those structures. optB88-vdW is close kin to rev-vdW-DF2, so their agreement shows little, and RPBE has no dispersion, so it binds large fragments too weakly. A star marks what is adsorbed. Each fragment is alone in its cell on a clean face, where a film that grows is crowded and rough. Energies are electronic, with no zero-point energy unless they say so. The slab is Mo72N36, with its lowest 72 atoms held, in a cell of 1.08 nm² by 27.5 Å, with a dipole correction. Its k-mesh is 2×2 shifted for structures and 3×3 shifted for energies, which are extrapolated from a Gaussian smearing of 0.2 eV. Each energy had a search for lower electronic states. rev-vdW-DF2's also tested for a magnet, and the other methods have spin only where it found one. Wavenumbers are with the slab held still, so by the reduced mass the stretch of a bond to one of its atoms is too low, by up to about half where that atom is much the lighter. Reactants and products are each at their lowest found, and apart, from runs that aren't among those timed here. For a metal complex that any cycle doses, a whole silane, H2, O2, O3 and N2O, that is only among the forms in which it lands from the gas. Free molecules and solids were relaxed in rev-vdW-DF2 too, in cells and meshes of their own, and each method has one cutoff for them and the slab. Atoms count as bonded within 1.22 times the sum of their covalent radii plus 0.1 Å, and hollows of different stacking aren't told apart.", "search": "The learned potential PET-MAD began 18 scans and 40 guesses with the bonds half made, and refined the lowest, which it also tried at 24 other places. Another learned potential climbed from 32 copies of the lowest tops. DFT tried 3 of the lowest paths, and a lower one may exist. Moves between sites and conformers are taken to be faster than the step. One calculator jumped between all these structures, which is the likely cause of any warning on its trajectory's energy.", "known_errors": ["Against 15 barriers of small molecules on Ru, Rh, Ir and NiAl, derived from measurements (three are those of functionals that match molecular beams, one of them RPBE), the mean absolute error was 0.41 eV (46% of the mean size) in rev-vdW-DF2, 0.50 (55%) in r²SCAN+rVV10, 0.35 (39%) in optB88-vdW and 0.16 (18%) in RPBE. On average rev-vdW-DF2 put the 7 from the gas 0.56 eV (77%) too low, the 5 splittings on the surface 0.29 eV (31%) too low and the 3 recombinations 0.28 eV (22%) too high. In rev-vdW-DF2, 29 differences between them of over 0.2 eV (0.87 on average) were 58% off, and 86% had the right sign. So rev-vdW-DF2 missed our pass mark (0.2 eV and 25%, with differences under 50% off and 85% right in sign). RPBE met it. Trends between faces are barely tested. No measured case had a halogen, a precursor or a large ligand, or was on Mo or a silicide.", "In all 26 whole reactions that were checked against tabulated enthalpies (of metal halides, carbonyls and RuO₄), all four methods put the way from the gaseous precursor to the film too far uphill, by a mean 1.6 to 1.9 eV a molecule (47% to 57% of the mean size). Their spread doesn't show this error, and how it's shared among the steps is unknown.", "A random 162 steps were searched again on PET-MAD alone, about three times as hard and from another seed. In rev-vdW-DF2 its top was over 0.1 eV lower (about 14% of a typical barrier) in 24, and that much higher in 11. Only 10 of the lower ones were converged saddles that lead to the products, and those were at most 0.5 eV lower.", "As a test of the program alone, VASP made r²SCAN+rVV10 single points on the same structures for 1099 steps of smaller fragments without spin. Its barriers differed from our DFT code's by a mean 0.004 eV (0.6% of their mean size), and by at most 0.03."], "outcome": "The top is a saddle that was converged on DFT's forces, with a negative curvature along its mode. DFT relaxations from its two sides gave the structures before and after it. Those could stop at 0.05 eV/Å, so either may be a shelf and no true minimum.", "top_above_the_reactants_eV": {"rev-vdW-DF2": 0.94, "r²SCAN+rVV10": 1.04, "optB88-vdW": 0.9, "RPBE": 0.85, "range": "0.19 eV, 20% of their mean size (0.14 eV without RPBE)"}, "top_above_the_free_molecule_eV": {"rev-vdW-DF2": -4.54, "r²SCAN+rVV10": -5.35, "optB88-vdW": -4.66, "RPBE": -3.11, "range": "2.24 eV, 51% of their mean size (0.81 eV without RPBE)", "signs": "agree"}, "reaction_energy_eV": {"rev-vdW-DF2": -0.33, "r²SCAN+rVV10": -0.32, "optB88-vdW": -0.36, "RPBE": -0.28, "range": "0.08 eV, 25% of their mean size (0.04 eV without RPBE)", "signs": "agree"}, "rates": {"about": "By transition-state theory, at kT/h over the highest in free energy of the top and the two sides, with no tunnelling, diffusion or count of equivalent paths. Where two fragments meet, a constant is per site, and is to be multiplied by both coverages. The adsorbate's atoms vibrate harmonically on a rigid slab, with imaginary modes and those under 50 cm⁻¹ raised to that, which understates the entropy of what is loosely bound.", "°C": [200, 300, 400], "forward": {"rev-vdW-DF2_zero_point_change_to_the_top_eV": -0.03, "rev-vdW-DF2_prefactor_over_the_top_at_300_°C_per_s": "1.8e+13", "log10_rate_constant_per_s": {"rev-vdW-DF2": [3.6, 5.3, 6.5], "r²SCAN+rVV10": [2.5, 4.4, 5.7], "optB88-vdW": [4.0, 5.6, 6.8], "RPBE": [4.5, 6.1, 7.2], "range": [2.0, 1.7, 1.5], "range_without_RPBE": [1.5, 1.2, 1.1]}}, "backward": {"rev-vdW-DF2_zero_point_change_to_the_top_eV": -0.01, "rev-vdW-DF2_prefactor_over_the_top_at_300_°C_per_s": "8.2e+12", "log10_rate_constant_per_s": {"rev-vdW-DF2": [-0.4, 1.9, 3.6], "r²SCAN+rVV10": [-1.5, 1.1, 2.8], "optB88-vdW": [-0.4, 2.0, 3.6], "RPBE": [1.1, 3.2, 4.6], "range": [2.6, 2.1, 1.8], "range_without_RPBE": [1.1, 0.9, 0.8]}}, "from_the_gas": {"about": "Of an ideal gas that is trapped at every collision, and then either leaves or takes this step, on 15 sites a nm².", "collisions_per_site_and_s_at_10_Pa": [5800.0, 5300.0, 4900.0], "log10_chance_per_collision": {"rev-vdW-DF2": [0.0, 0.0, 0.0], "r²SCAN+rVV10": [0.0, 0.0, 0.0], "optB88-vdW": [0.0, 0.0, 0.0], "RPBE": [0.0, 0.0, 0.0], "range": [0.0, 0.0, 0.0], "range_without_RPBE": [0.0, 0.0, 0.0]}}}, "in_rev-vdW-DF2": {"apart": {"MoF5*": "Mo to 4 Mo; F to 1 Mo (×4)", "MoF4*": "Mo to 4 Mo; F to 1 Mo (×4)", "F*": "F to 1 Mo"}, "along_the_path": {"before": {"eV_against_the_top_on_the_structures_mesh": -0.93, "parting_Mo1–F4_Å": 2.04, "bonded": "Mo to 4 Mo; F to 1 Mo (×4)"}, "top": {"eV_against_the_top_on_the_structures_mesh": 0.0, "parting_Mo1–F4_Å": 3.03, "bonded": "Mo to 4 Mo; F to 1 Mo (×4)"}, "after": {"eV_against_the_top_on_the_structures_mesh": -0.45, "parting_Mo1–F4_Å": 3.48, "bonded": "Mo to 4 Mo; F to 1 Mo (×3); F to 2 Mo"}}, "at_the_top": {"bonds_to_the_slab_Å": {"Mo1–Mo(s)": [2.8, 2.81, 2.83, 2.99], "F2–Mo(s)": [2.1], "F4–Mo(s)": [1.98], "F5–Mo(s)": [2.09], "F6–Mo(s)": [2.12]}, "own_bonds_Å": {"Mo1–F2": 2.05, "Mo1–F3": 1.88, "Mo1–F5": 2.05, "Mo1–F6": 2.0}, "bader_charge_e": -1.67, "bader_charges_e": {"Mo1": 1.59, "F2": -0.67, "F3": -0.58, "F4": -0.68, "F5": -0.67, "F6": -0.66}, "work_function_eV": {"clean": 4.15, "with_it": 5.11}, "d_band_centre_of_the_bonded_atoms_when_clean_eV": -0.3, "moment_of_the_cell_μB": 0.98, "largest_move_of_a_slab_atom_Å": 0.15, "wavenumbers_cm-1": "102i 74 88 114 141 160 167 185 196 207 333 341 350 452 457 471 477 634", "structure_Å": "Mo1 0.00 0.00 1.75; F2 -1.40 1.49 1.89; F3 -0.71 -0.71 3.33; F4 -2.15 -2.13 1.54; F5 1.48 -1.41 1.89; F6 1.42 1.40 1.79; Mo(s) 1.53 1.52 -0.32; Mo(s) -1.46 -1.45 -0.19; Mo(s) 1.43 -1.42 -0.20; Mo(s) -1.41 1.44 -0.20"}}, "doubts": ["Some of these results are doubtful; see the notes after them."], "notes_on_the_results": {"doubts": ["MoF5* has a moment in r²SCAN+rVV10 that differs from rev-vdW-DF2's by over 2 μB, so that energy may include the slab's own magnetism.", "MoF4* has a moment in r²SCAN+rVV10 that differs from rev-vdW-DF2's by over 2 μB, so that energy may include the slab's own magnetism.", "The top has a moment in r²SCAN+rVV10 that differs from rev-vdW-DF2's by over 2 μB, so that energy may include the slab's own magnetism.", "On PET-MAD the molecule broke as it landed in 14 of 112 tries, so it probably also has a faster way to split than this one."]}, "run_times": ["a search for a fragment's poses with the learned potential PET-MAD (114 atoms): 1,145 s on 16 vCPUs (Intel Xeon).", "a search for a step's saddles with the learned potential PET-MAD (114 atoms): 794 s on 16 vCPUs (Intel Xeon).", "rev-vdW-DF2 search for a saddle and its ends in our DFT code, with the learned potential PET-MAD choosing the steps, 2 runs (114 atoms): 1,801 to 3,289 s each on 16 vCPUs (AMD EPYC, Intel Xeon).", "rev-vdW-DF2 relaxation of a slab in our DFT code (108 atoms): 56 s on 16 vCPUs (AMD EPYC).", "rev-vdW-DF2 single point on a slab in our DFT code, with a search for lower electronic states, 2 runs (108 atoms): 31 to 1,487 s each on 16 vCPUs (AMD EPYC, Intel Xeon).", "r²SCAN+rVV10 single point on a slab in our DFT code, with a search for lower electronic states (108 atoms): 227 s on 16 vCPUs (AMD EPYC).", "optB88-vdW single point on a slab in our DFT code, with a search for lower electronic states (108 atoms): 95 s on 16 vCPUs (Intel Xeon).", "RPBE single point on a slab in our DFT code, with a search for lower electronic states (108 atoms): 122 s on 16 vCPUs (Intel Xeon).", "searches for saddles and their ends with a learned potential, and not DFT (114 atoms): 28 s on one shared H100.", "rev-vdW-DF2 single point on a slab in our DFT code, with a search for lower electronic states (114 atoms): 608 s on 32 vCPUs (Intel Xeon).", "r²SCAN+rVV10 single point on a slab in our DFT code, with a search for lower electronic states (114 atoms): 2,251 s on 32 vCPUs (AMD EPYC).", "optB88-vdW single point on a slab in our DFT code, with a search for lower electronic states (114 atoms): 288 s on 32 vCPUs (Intel Xeon).", "RPBE single point on a slab in our DFT code, with a search for lower electronic states (114 atoms): 192 s on 32 vCPUs (AMD EPYC).", "rev-vdW-DF2 force constants of an adsorbate by finite differences in our DFT code (114 atoms): 3,596 s on 16 vCPUs (Intel Xeon)."]}